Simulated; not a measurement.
{"formula": "Lu3CmS6", "space_group": "P2_1/m", "property": "electric field gradients and quadrupole couplings", "method": {"name": "r²SCAN", "program": "dft", "known_error": "In our tests on 74 crystals, none a known magnet or with a U, 83 quadrupole couplings lay typically 10% from the measured ones, but small ones can be far off, and in four salts with nearly degenerate d orbitals Fe's Mössbauer splittings were mostly 1.6 to 3 times too large."}, "notes": ["The gradients are for atoms at rest. Vzz is the tensor's principal value of largest size. A coupling is the size of eQVzz/h, for the isotope's tabulated quadrupole moment Q (Stone, IAEA, INDC(NDS)-0833, 2021). A site's number counts its element's sites in the structure's order.", "Spin–orbit coupling is left out, which can move the gradients at and beside Lu and Cm. In our tests it moved some heavy elements' by next to nothing, and Bi's in Bi₂Se₃ by over half.", "The gradients are those of the magnetic state, whose order, uneven filling of the orbitals or slight distortion can give a site a gradient or an asymmetry that the structure's symmetry forbids. Where it makes a site's atoms differ, the largest is given. An NQR line leaves out the hyperfine field of that order, which would split it.", "The remaining notes are on the crystal's structure and ground state.", "Nearly all the compounds of Cm from which the hull is built are copies of like elements' compounds, so a missing competing phase is likelier than usual.", "The gap in r²SCAN is typically 20 to 30% too narrow, by our tests.", "r²SCAN can choose the wrong magnetic order, or give one to a crystal that really has none."], "caution": "Some of these results are doubtful; see the notes after them.", "structure": {"cell": {"a": 10.9, "b": 3.898, "c": 11.137, "beta": 109.03}, "sites": [["Lu", "2e", 0.0599, 0.25, 0.1667], ["Lu", "2e", 0.3389, 0.25, 0.9134], ["Lu", "2e", 0.8194, 0.25, 0.4989], ["Cm", "2e", 0.4516, 0.25, 0.3049], ["S", "2e", 0.0229, 0.25, 0.3877], ["S", "2e", 0.1059, 0.25, 0.9408], ["S", "2e", 0.3831, 0.25, 0.5362], ["S", "2e", 0.5814, 0.25, 0.9069], ["S", "2e", 0.6973, 0.25, 0.2493], ["S", "2e", 0.7646, 0.25, 0.7282]], "relaxed_in": "r²SCAN", "starting_structure": "a guess, made by putting other elements into another crystal's structure, with its cell estimated from like compounds, by learned potentials and a fit to DFT's volumes"}, "values": {"sites": {"Lu1": {"Vzz_1e21_V_per_m2": 5.72, "asymmetry": 0.98, "isotope": "175Lu", "quadrupole_coupling_size_MHz": 483, "highest_NQR_line_MHz": 92.8}, "Lu2": {"Vzz_1e21_V_per_m2": 5.5, "asymmetry": 0.42, "isotope": "175Lu", "quadrupole_coupling_size_MHz": 464, "highest_NQR_line_MHz": 97.7}, "Lu3": {"Vzz_1e21_V_per_m2": -9.32, "asymmetry": 0.29, "isotope": "175Lu", "quadrupole_coupling_size_MHz": 787, "highest_NQR_line_MHz": 167}, "Cm": {"Vzz_1e21_V_per_m2": null}, "S1": {"Vzz_1e21_V_per_m2": 1.08, "asymmetry": 0.62, "Vzz_axis": "at 85° to its shortest bond (to Lu)", "isotope": "33S", "quadrupole_coupling_size_MHz": 1.82, "highest_NQR_line_MHz": 0.966}, "S2": {"Vzz_1e21_V_per_m2": -0.76, "asymmetry": 0.77, "Vzz_axis": "along b", "isotope": "33S", "quadrupole_coupling_size_MHz": 1.28, "highest_NQR_line_MHz": 0.698}, "S3": {"Vzz_1e21_V_per_m2": -2.85, "asymmetry": 0.15, "Vzz_axis": "towards a neighbouring Cm", "isotope": "33S", "quadrupole_coupling_size_MHz": 4.78, "highest_NQR_line_MHz": 2.4}, "S4": {"Vzz_1e21_V_per_m2": -3.38, "asymmetry": 0.12, "Vzz_axis": "towards a neighbouring Lu", "isotope": "33S", "quadrupole_coupling_size_MHz": 5.68, "highest_NQR_line_MHz": 2.84}, "S5": {"Vzz_1e21_V_per_m2": 1.45, "asymmetry": 0.86, "Vzz_axis": "at 56° to its shortest bond (to Lu)", "isotope": "33S", "quadrupole_coupling_size_MHz": 2.44, "highest_NQR_line_MHz": 1.36}, "S6": {"Vzz_1e21_V_per_m2": -2.4, "asymmetry": 0.35, "Vzz_axis": "along c (towards a neighbouring Lu)", "isotope": "33S", "quadrupole_coupling_size_MHz": 4.02, "highest_NQR_line_MHz": 2.05}}}, "ground_state": {"method": "r²SCAN", "program": "dft", "energy_above_hull_meV_per_atom": 0, "magnetic_order": "antiferromagnetic"}, "notes_on_the_results": {"notes": ["In 10²¹ V/m², Vzz comes out as −7.58 (asymmetry 0.80) at Cm. That isn't given as a value, since the f shell may be partly filled, and this calculation can't be relied on for which of its orbitals are filled.", "By Löwdin's projections, S3's p orbital along the axis of Vzz holds 1.60 electrons, and the two across it 1.56 each on average; S4's p orbital along the axis of Vzz holds 1.63 electrons, and the two across it 1.56 each on average; S6's p orbital along the axis of Vzz holds 1.62 electrons, and the two across it 1.57 each on average. These counts move charge from anions to cations, so they compare only between sites with like neighbours, and to about 0.03 electron. In our tests an imbalance of under 0.2 electron followed the gradient poorly.", "Where the asymmetry is near 1, Vzz's sign and axis say little."]}, "run_times": {"this_property": ["r²SCAN single point with electric field gradients (20 atoms, 90 k-points, spin-polarised): 1.9 min on 16 vCPUs (Intel Xeon).", "r²SCAN single point (20 atoms, 90 k-points, spin-polarised): 2.5 min on 16 vCPUs (Intel Xeon).", "Together these used 71 vCPU-minutes."]}}